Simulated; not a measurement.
{"formula": "BiPtSbO6", "space_group": "P-31c", "property": "electronic permittivity and Born charges", "method": {"name": "HSE06 perturbation theory, with the ions held, on the structure from r²SCAN", "program": "dft", "known_error": "In our tests of HSE06 on 19 crystals without moments, the electronic permittivity was typically 2% from the measured one, and at worst 35% too low."}, "notes": ["The indices and the reflectance, at normal incidence, hold well below the gap and above the vibrations, and the polarisability is by Clausius and Mossotti's relation. A single permittivity is a mean over directions, and the single index and the reflectance follow from the mean electronic permittivity. The principal indices are listed lowest first, and the birefringence is their spread.", "Tensors have x along a and y in the plane of a and b, and a Born tensor is that of the atom at its site's listed position, with a row for each direction of the field.", "The structure's stability wasn't tested in HSE06.", "The values leave out spin–orbit coupling.", "The remaining notes are on the crystal's structure and ground state.", "In our tests on compounds of Rh, Ir, Pd, Pt or Au with oxygen or a halogen, the gap in r²SCAN was typically 30 to 50% narrower than HSE06's, which may itself be too wide.", "With spin–orbit coupling a gap in r²SCAN is usually too narrow, so it needn't be nearer the real one than the gap without."], "structure": {"cell": {"a": 5.282, "c": 9.945}, "sites": [["Bi", "2b", 0, 0, 0], ["Pt", "2c", "1/3", "2/3", 0.25], ["Sb", "2d", "2/3", "1/3", 0.25], ["O", "12i", 0.0019, 0.3643, 0.6407]], "relaxed_in": "r²SCAN", "starting_structure": "a calculated one from the Alexandria database"}, "values": {"electronic_permittivity": 5.41, "refractive_index": 2.33, "principal_refractive_indices": [2.239, 2.367, 2.367], "birefringence": 0.128, "reflectance_below_the_gap": 0.159, "electronic_polarisability_Å3_per_formula_unit": 17.1, "electronic_permittivity_tensor": [[5.6, 0, 0], [0, 5.6, 0], [0, 0, 5.01]], "born_charges_e": [{"site": "Bi", "mean": 5.4, "tensor": [[4.9, 0.44, 0], [-0.44, 4.9, 0], [0, 0, 6.4]]}, {"site": "Pt", "mean": 2.86, "tensor": [[3.18, 0, 0], [0, 3.18, 0], [0, 0, 2.24]]}, {"site": "Sb", "mean": 4.85, "tensor": [[5.53, 0, 0], [0, 5.53, 0], [0, 0, 3.49]]}, {"site": "O", "mean": -2.19, "tensor": [[-2.54, 0.14, 0.98], [0.09, -1.99, -0.89], [0.86, -1.0, -2.02]]}]}, "ground_state": {"method": "r²SCAN", "program": "dft", "energy_above_hull_meV_per_atom": 7, "magnetic_order": "none"}, "run_times": {"this_property": ["HSE06 single point (18 atoms, 32 k-points): 21 s on 16 vCPUs (Intel Xeon).", "HSE06 DFPT permittivity and Born charges with their ground state (18 atoms, 32 k-points, further k-points of its own for the field's response): 83 s on 16 vCPUs (Intel Xeon).", "Together these used 28 vCPU-minutes."]}}